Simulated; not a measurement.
{"formula": "Cs2TeO4", "space_group": "Pnma", "property": "elastic stiffness", "method": {"name": "r²SCAN, from the stresses under strains of about 1% with the atoms relaxed, at 0 K", "program": "dft", "known_error": "In our tests of r²SCAN on semiconductors and insulators without moments, the bulk modulus was typically 6% from the measured one (167 crystals), and the shear modulus 4%, mostly too high (57)."}, "notes": ["The constants are the independent ones, in Voigt's notation, with x along a and y in the plane of a and b.", "The first three moduli are a polycrystal's, as Hill's means of Reuss's and Voigt's bounds, and they give the sound speeds and the Debye temperature. The hydrostatic bulk modulus is a single crystal's, in the limit of zero pressure. The minimum conductivity is Cahill's estimate of what vibrations alone would carry in the same solid fully disordered, at high temperature, and isn't the crystal's.", "An elastically stable crystal can still have unstable vibrations.", "The values leave out spin–orbit coupling.", "The remaining notes are on the crystal's structure and ground state.", "The gap in r²SCAN is typically 20 to 30% too narrow, by our tests."], "caution": "Some of these results are doubtful; see the notes after them.", "structure": {"cell": {"a": 8.554, "b": 6.673, "c": 11.719}, "sites": [["Cs", "4c", 0.0028, 0.25, 0.2121], ["Cs", "4c", 0.3317, 0.25, 0.9169], ["Te", "4c", 0.2799, 0.25, 0.5791], ["O", "4c", 0.1946, 0.25, 0.4361], ["O", "4c", 0.4924, 0.25, 0.5733], ["O", "8d", 0.2099, 0.0271, 0.6534]], "relaxed_in": "r²SCAN", "starting_structure": "a calculated one from the Materials Project"}, "values": {"bulk_modulus_GPa": 20.8, "shear_modulus_GPa": 6.9, "young_modulus_GPa": 18.6, "poisson_ratio": 0.35, "elastically_stable": true, "elastic_constants_GPa": {"C11": 42.6, "C12": 11.7, "C13": 14.1, "C22": 28.9, "C23": 15.5, "C33": 35.2, "C44": 1.8, "C55": 11.1, "C66": 8.3}, "density_g_per_cm3": 4.54, "hydrostatic_bulk_modulus_GPa": 20.6, "bulk_modulus_bounds_GPa": [20.6, 21.0], "shear_modulus_bounds_GPa": [5.2, 8.6], "universal_anisotropy_index": 3.3, "bulk_over_shear_modulus": 3.02, "young_moduli_along_x_y_z_GPa": [35.6, 21.3, 25.3], "linear_compressibilities_along_x_y_z_per_TPa": [12.9, 22.1, 13.5], "longitudinal_sound_speed_km_per_s": 2.57, "transverse_sound_speed_km_per_s": 1.23, "mean_sound_speed_km_per_s": 1.39, "debye_temperature_K": 143, "minimum_lattice_thermal_conductivity_W_per_m_K": 0.34}, "ground_state": {"method": "r²SCAN", "program": "dft", "energy_above_hull_meV_per_atom": 0, "magnetic_order": "none"}, "notes_on_the_results": {"notes": ["The crystal is so anisotropic that its polycrystal's shear modulus, and what follows from that, is only a rough guide.", "The remaining notes are on the crystal's structure and ground state.", "Only estimates put some other structures of this formula higher, so one may still be lower. They rest partly on a stored DFT result in the DFT code's r²SCAN+rVV10, shifted by a fit to the scale of the DFT code's r²SCAN, and partly on a structure that a learned potential relaxed, and DFT didn't."]}, "run_times": {"this_property": ["r²SCAN relaxation in a fixed cell for the elastic constants, 2 runs (28 atoms, 36 k-points, 5 steps): 1.7 to 2.7 min each on 4 vCPUs (Intel Xeon).", "r²SCAN relaxation in a fixed cell for the elastic constants, 3 runs (28 atoms, 36 k-points): from 15 s (1 step) to 21 s (6 steps) on 16 vCPUs, summing to 52 s.", "r²SCAN relaxation in a fixed cell for the elastic constants, 2 runs (28 atoms, 36 k-points): 4 s (4 steps) and 4 s (6 steps) on one H100 GPU.", "Together these used 31 vCPU-minutes and 8 s of an H100."]}}